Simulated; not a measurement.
{"formula": "V5Mn4Pd", "space_group": "P4/mmm", "property": "magnetic ground state among collinear orders", "method": {"name": "r²SCAN", "program": "dft", "known_error": "On metals of V to Ni other than oxides and halides in our tests, it told rightly whether a magnet has a net moment or is an antiferromagnet in 82 of 96, made strong magnets' net moments 14% too large on average, and gave moments to 13 of 22 that have no magnetic order. Its competing phases and elements may have used any of our builds. Put on one zero, their energies agreed within 0.13 meV per atom in nine of ten, but about one magnetic run in fifty ended in another state."}, "notes": ["The moments are spins alone, and a site's is that within a sphere whose radius is about 0.4 of its atom's shortest bond.", "A label such as V1 counts that element's sites, in the structure's order.", "The polarisation is averaged over about 0.1 eV.", "Moments that are too large can reverse the polarisation's sign, as they do in iron.", "In our tests r²SCAN made most magnetic metals' net moments too large, a few by over half. A weak moment can be several times too large, and even a large one may not be real.", "r²SCAN's large moments on V made several metals' volumes over 5% too large in our tests."], "caution": "Some of these results are doubtful; see the notes after them.", "values": {"magnetic_order": "ferrimagnetic", "kind_of_order_is_decided_in_this_method": true, "net_moment_μB_per_formula_unit": 1.12, "magnetisation_T": 0.096, "site_moments_μB": {"V1": 1.97, "V2": 1.95, "V3": 1.99, "Mn1": -2.7, "Mn2": -2.73, "Pd": 0.13}, "spin_polarisation_at_fermi_level_percent": 24, "list_of_orders": [{"order": "the ground state's order (spins opposed in all of the Mn2–V2 pairs at 2.57 Å, all of the Mn1–V1 pairs at 2.58 Å, none of the V3–V3 pairs at 2.97 Å, none of the Mn1–Mn2 pairs at 2.99 Å and none of the V3–V3 pairs at 3.47 Å)", "energy_meV_per_magnetic_atom": 0}, {"order": "spins opposed in all of the Mn2–V2 pairs at 2.57 Å, all of the Mn1–V1 pairs at 2.58 Å, none of the V3–V3 pairs at 2.97 Å, none of the Mn1–Mn2 pairs at 2.99 Å and all of the V3–V3 pairs at 3.47 Å", "energy_meV_per_magnetic_atom": 16.4}, {"order": "spins opposed in all of the Mn2–V2 pairs at 2.57 Å, all of the Mn1–V1 pairs at 2.58 Å, none of the V3–V3 pairs at 2.97 Å, half of the Mn1–Mn2 pairs at 2.99 Å and all of the V3–V3 pairs at 3.47 Å (1.9 μB on only 4/5 of the V)", "energy_meV_per_magnetic_atom": 83}]}, "structure": {"cell": {"a": 2.968, "c": 15.441}, "sites": [["V", "1a", 0, 0, 0], ["V", "2g", 0, 0, 0.1943], ["V", "2g", 0, 0, 0.3879], ["Mn", "2h", 0.5, 0.5, 0.0968], ["Mn", "2h", 0.5, 0.5, 0.2905], ["Pd", "1d", 0.5, 0.5, 0.5]], "relaxed_in": "r²SCAN", "starting_structure": "a calculated one from the Alexandria database"}, "ground_state": {"method": "r²SCAN", "program": "dft", "energy_above_hull_meV_per_atom": 64}, "notes_on_the_results": {"notes": ["By their coarse meshes of k-points, the list's energies can be several meV off.", "Spins are opposed in all of the Mn2–V2 pairs at 2.57 Å and in all of the Mn1–V1 pairs at 2.58 Å.", "No state is clearly lower than this one, of those found from 78 collinear starts. The list's distances and energies, per V or Mn atom, are from rougher runs with fewer k-points, on the structure relaxed from parallel spins. Some spins of a parallel start turned over by themselves, so there is no relaxed parallel state to compare with. The list leaves out further states, from +89 up."]}}